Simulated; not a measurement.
{"formula": "LiAgPdBr6", "space_group": "P-31c", "property": "refractive index and optical absorption", "method": {"name": "r²SCAN+rVV10 by independent particles, moved to HSE06's gap, without excitons, local fields, phonons or spin–orbit coupling", "program": "dft", "known_error": "In our tests on 54 crystals with direct gaps over 1.2 eV, it missed the refractive index measured below the gap by 3% on average, while Abbe numbers were about a quarter too high, and absorption near the edge was often only half the measured."}, "notes": ["The onsets share the error of HSE06's gap. In our tests on nine compounds of Pd, Pt or Ir without moments, none an oxide, fluoride or chloride, HSE06 missed the measured gap by 0.3 eV on average, either way.", "Coordinates of k are in the reciprocal axes of the conventional cell.", "The remaining notes are on the crystal's structure and ground state.", "r²SCAN+rVV10 puts Cu's and Ag's filled d levels too high, so such a compound's gap is typically 1 to 2 eV too narrow, and can close."], "caution": "Some of these results are doubtful; see the notes after them.", "values": {"refractive_index_at_long_wavelengths": 3.11, "electronic_permittivity": 9.66, "refractive_index_at_589_nm": 2.31, "refractive_index_at_589_nm_by_polarisation": {"across c": 2.43, "along c": 2.06}, "birefringence_at_long_wavelengths": 0.082, "birefringence_at_589_nm": 0.373, "abbe_number": null, "onset_of_direct_absorption_at_1_per_μm_eV": 1.34, "onset_above_band_gap_eV": 0.14, "onset_of_direct_absorption_at_10_per_μm_eV": 1.43, "direct_absorption_at_589_nm_per_μm": 41, "efficiency_of_an_ideal_solar_cell_0.5_μm_thick_by_direct_absorption_percent": 29.0}, "structure": {"cell": {"a": 6.556, "c": 12.067}, "sites": [["Li", "2c", "1/3", "2/3", 0.25], ["Ag", "2b", 0, 0, 0], ["Pd", "2d", "2/3", "1/3", 0.25], ["Br", "12i", 0.0187, 0.3606, 0.6297]], "relaxed_in": "r²SCAN+rVV10", "starting_structure": "a calculated one from the Alexandria database"}, "ground_state": {"method": "r²SCAN+rVV10", "program": "dft", "energy_above_hull_meV_per_atom": 15, "magnetic_order": "none"}, "notes_on_the_results": {"notes": ["Every transition is moved up by 0.59 eV, which makes the least direct gap 1.33 eV, as in HSE06. The band gap in HSE06 is 1.20 eV, and without phonons nothing is absorbed between the two.", "The transition across r²SCAN+rVV10's least direct gap, at a point near k = (0.46, −0.21, 0.33), is forbidden or nearly so: its Kane energy 2|p|²/m is under 0.01 eV. No transition at that point up to 3.0 eV higher has a mean Kane energy of 1 eV. But absorption is strong just above that gap, so the transition across the least direct gap doesn't describe the edge.", "The polarisations' onsets lie close together: their spread, from where one reaches 1 per μm to where all do, is 0.03 eV.", "Up to 8 eV, the mean ε₂, smoothed by 0.1 eV, has peaks of 17 at 1.7 eV, 9.2 at 2.7 eV, 2.3 at 5.0 eV and 1.3 at 6.0 eV.", "Light of 589 nm lies above the direct gap, so the index there is the real part of a complex one, which we haven't tested and which can change fast with the wavelength. The mean index doesn't rise from 656 nm to 486, where it is 2.95 and 2.66, so it has no Abbe number.", "Sunlight (AM1.5G) offers 40.0 mA/cm² above the band gap of 1.20 eV, of which a film 500 nm thick on a mirror, with no reflection at its front, absorbs 34.9 by direct transitions. With only the radiative loss of a perfect absorber with that gap, a film's efficiency would be 29.0%.", "Spin–orbit coupling, which is left out, narrows the band gap by 0.09 eV, and may move the onsets by as much."]}, "run_times": {"this_property": ["HSE06 single point with band energies (18 atoms, 48 k-points, bands at 6 k-points): 55 s on 16 vCPUs (Intel Xeon).", "r²SCAN+rVV10 single point with independent-particle optics (18 atoms, 75 k-points, 174 bands, k·p interpolation between the k-points): 1.7 min on 4 vCPUs (Intel Xeon).", "r²SCAN+rVV10 single point with independent-particle optics (18 atoms, 75 k-points, 1 k-point for the optics, 37 empty bands): 55 s on 4 vCPUs (Intel Xeon).", "Together these used 25 vCPU-minutes."]}}